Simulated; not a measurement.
{"formula": "Ca4ReN5", "space_group": "I4", "property": "band gap", "method": {"name": "HSE06, without phonons or spin–orbit coupling, but for the values that name the coupling", "program": "dft", "known_error": "In our tests on 150 semiconductors to which it gave 1 to 4 eV, HSE06 missed the measured gap by 0.3 eV on average, and was up to about 1 eV too narrow in ionic ones."}, "notes": ["HSE06's band edges were sought on its k-mesh, at points where the ground state's bands lie at or near their edges, and where its own levels pointed to a narrower gap. So a place that symmetry doesn't fix is usually taken from those bands, and is only rough.", "The change that spin–orbit coupling makes to the gap is from HSE06 made self-consistent with it.", "In our tests on 16 gaps under 4 eV, HSE06 with the coupling was 0.2 eV narrower than measured on average, and it can be 1 eV narrower in an ionic crystal.", "Coordinates of k are in the reciprocal axes of the conventional cell."], "values": {"band_gap_eV": 2.48, "gap_type": "indirect", "valence_top_at": "near k = (0, 0, 0.07)", "conduction_bottom_at": "near k = (0.72, 0, 0.23)", "least_direct_gap_eV": 2.57, "least_direct_gap_at": "near k = (0.06, 0.72, 0)", "band_gap_with_spin_orbit_eV": 2.36, "least_direct_gap_with_spin_orbit_eV": 2.5}, "structure": {"cell": {"a": 7.404, "c": 5.045}, "sites": [["Ca", "8c", 0.1052, 0.3012, 0], ["Re", "2a", 0, 0, 0.4392], ["N", "2a", 0, 0, 0.0853], ["N", "8c", 0.0821, 0.2534, 0.5083]], "relaxed_in": "r²SCAN", "starting_structure": "a calculated one from the Alexandria database"}, "ground_state": {"method": "r²SCAN", "program": "dft", "energy_above_hull_meV_per_atom": 0, "band_gap_eV": 1.82, "band_gap_with_spin_orbit_eV": 1.72, "magnetic_order": "none"}, "run_times": {"this_property": ["HSE06 single point with band energies, 2 runs (10 atoms): 13 s (45 k-points, bands at 3 k-points) and 18 s (81 k-points, bands at 8 k-points) on 16 vCPUs (AMD EPYC).", "HSE06+SOC single point with band energies (10 atoms, 45 k-points, bands at 3 k-points): 47 s on 16 vCPUs (AMD EPYC).", "Together these used 21 vCPU-minutes."]}}